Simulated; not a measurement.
{"formula": "Sc4Zr2In3N3", "space_group": "C2/c", "property": "plasma frequency and Fermi velocity", "method": {"name": "r²SCAN", "program": "The DFT code and BoltzTraP2 26.3.1", "known_error": "In our tests on 28 metals, its plasma frequencies missed the measured ones by 13% in the median and were mostly too high, most of all in the magnets Fe and FeSn, at 1.7 and 2.6 times the measured."}, "notes": ["BoltzTraP2 interpolated the bands from 2913 irreducible k-points. The sums over the Fermi surface are at 300 K, without spin–orbit coupling. The plasma frequency is Drude's, unscreened. All electrons are taken to have one mean free path λ, which isn't calculated. Correlations that make electrons heavier are left out."], "values": {"plasma_frequency_eV": 3.49, "rms_fermi_velocity_1e5_m_per_s": 4.92, "resistivity_times_mean_free_path_1e-16_ohm_m2": 22.1, "lowest_plasma_frequency_eV": 1.44, "highest_plasma_frequency_eV": 4.18, "resistivity_times_mean_free_path_along_best_axis_1e-16_ohm_m2": 16.0, "resistivity_times_mean_free_path_along_worst_axis_1e-16_ohm_m2": 86.5}, "structure": {"cell": {"a": 9.846, "b": 5.69, "c": 15.169, "beta": 102.52}, "sites": [["Sc", "8f", 0.1101, 0.0818, 0.0807], ["Sc", "8f", 0.2224, 0.0844, 0.4193], ["Zr", "8f", 0.0568, 0.4161, 0.9193], ["In", "4e", 0, 0.9149, 0.25], ["In", "8f", 0.1658, 0.4173, 0.2497], ["N", "4c", 0.25, 0.25, 0], ["N", "8f", 0.0837, 0.2488, 0.5]], "relaxed_in": "r²SCAN", "starting_structure": "a calculated one from the Open Quantum Materials Database"}, "ground_state": {"method": "r²SCAN", "program": "dft", "energy_above_hull_meV_per_atom": 30, "magnetic_order": "none"}, "notes_on_the_results": {"notes": ["The plasma frequency is 4.18 eV along b, 4.14 along a and 1.44 normal to the ab plane, with a root mean square of 3.49. On their own k-mesh, these sums have 0.33 states per eV and atom at the Fermi level.", "The resistivity times λ is 16.0 × 10⁻¹⁶ Ω m² along b, 16.2 along a and 86.5 normal to the ab plane, with a harmonic mean of 22.1."]}, "run_times": {"this_property": ["r²SCAN single point with band energies, 11 runs (24 atoms, 120 k-points): from 21 s (bands at 57 k-points) to 3.5 min (bands at 971 k-points) on 16 vCPUs, summing to 16 min.", "BoltzTraP2, band interpolation and Boltzmann transport, 5 runs (24 atoms, 8 bands): from 4 s (387 irreducible k-points) to 60 s (2,913 irreducible k-points) on 4 vCPUs (AMD EPYC), summing to 84 s.", "Together these used 4.4 vCPU-hours."]}}